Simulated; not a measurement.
{"material": "amorphous Ge₃₇Se₄₆Te₁₇", "family": "infrared chalcogenide glasses", "design": {"base": "Se", "second": "Ge", "second_percent": 37, "third": "Te", "third_percent": 17, "fourth": null, "fourth_percent": 0}, "nominal_atomic_percent": {"Ge": 37.0, "Se": 46.0, "Te": 17.0}, "method": "One cell of this glass, which learned potentials quenched from the melt and DFT then relaxed. One cell's values scatter about the glass's. The melts were cooled under a load, which was chosen to bring six trial glasses near their measured densities. So fast a quench leaves more disorder than a real glass has, and the composition may really crystallise or unmix. VASP then calculated the cells in r²SCAN+rVV10 at one k-point, without spin. A cell counts as relaxed if no force is over 0.15 eV/Å. A learned potential proposes how the ions follow a strain or a field, and directions in which it slides are pinned. That can leave one cell's modulus a fifth too high. The moduli are Voigt's averages, an upper bound. Neighbours are counted within 0.4 Å of the sum of their covalent radii but not across four-membered rings, and their means are over the atoms. The mean bond length averages each kind of bond's median. The formation energy is from the elements' crystals and molecules, whose runs had their own cutoff and k-meshes, with no correction. The electrons' responses are plain r²SCAN's. The spectrum is of independent electrons on a finer mesh, with the empty bands raised by HSE06's shift. Tauc's line is fitted where α is 100,000 to 400,000 per cm. The index is at 1550 nm, from that spectrum alone. The index leaves out the defects' absorption, below the Tauc gap or under 0.25 eV in r²SCAN. A nearly gapless cell's index can be a fifth from the others'.", "check_against_measurements": {"summary": "Against measurements on chalcogenide films and glasses, this method's mean error, and its root-mean-square error in a change, were: density 3% low and 4% (32 cases, and 1 with no value); Young's modulus 14% low and 20% (32 cases); index 7% high and 11% (18 cases); dielectric constant κ 4% high and 24% (8 cases, and 2 with no value); Tauc gap 22% low and 29% (27 cases). Over amorphous materials of all sorts, they were 1% high and 2% for 50 bond lengths, and 1% high and 13% for 53 coordination numbers. Between like materials the Tauc gap did no better than predicting no change. There were too few cases to judge dielectric constant κ. No formation energy or thermal conductivity was compared.", "properties": {"density": {"bar": "met", "least_change_taken_as_resolved": "10%"}, "Young's modulus": {"bar": "missed, with an error in a change of 20%, against a bar of 13% and 44% for predicting no change", "least_change_taken_as_resolved": "22%"}, "refractive index": {"bar": "missed, with an error in a change of 11%, against a bar of 3.5% and 22% for predicting no change", "least_change_taken_as_resolved": "13%"}, "mean bond length": {"bar": "missed, with an error in a change of 2.7% among films, against a bar of 2% and 22% for predicting no change", "least_change_taken_as_resolved": "4%"}, "mean coordination number": {"bar": "missed, with an error in a change of 13% (15% among films), against a bar of 10% and 69% for predicting no change", "least_change_taken_as_resolved": "17%"}}, "failed": {"Tauc gap, between like materials": "an error in a change of 29%, against a bar of 9% and 24% for predicting no change"}}, "atoms_in_the_cell": {"Ge": 37, "Se": 46, "Te": 17}, "density_g_per_cm3": 4.649, "youngs_modulus_gpa": 22.47, "mean_coordination": 2.72, "mean_bond_length_angstrom": 2.467, "formation_energy_ev_per_atom": -0.122, "static_dielectric_constant": 14.576, "refractive_index": 3.177, "tauc_gap_ev": 0.929, "bulk_modulus_gpa": 14.724, "shear_modulus_gpa": 9.019, "electronic_dielectric_constant": 8.97, "hse06_gap_between_levels_at_gamma_ev": 0.858, "failures": [], "structure_from_the_learned_potential": {"cubic_cell_side_angstrom": 14.39, "positions_angstrom": {"Ge": [[1.111, 11.352, 1.379], [11.944, 0.279, 13.04], [3.803, 13.743, 5.088], [11.042, 9.028, 9.922], [13.63, 2.111, 6.731], [4.767, 12.707, 13.305], [11.622, 5.088, 14.174], [8.046, 8.059, 7.064], [6.896, 5.061, 8.263], [7.881, 6.737, 3.908], [3.909, 3.121, 9.866], [2.722, 2.472, 6.521], [2.258, 8.505, 7.109], [10.139, 6.924, 11.299], [12.439, 11.146, 12.64], [4.156, 4.285, 1.446], [10.542, 0.396, 2.027], [5.721, 8.104, 6.219], [0.924, 5.189, 7.891], [0.261, 5.352, 0.812], [9.875, 3.211, 14.189], [13.438, 6.74, 11.755], [8.427, 3.228, 3.683], [11.541, 9.091, 6.211], [7.818, 11.113, 14.279], [3.676, 1.454, 11.874], [6.953, 0.551, 4.356], [4.3, 10.296, 13.953], [7.439, 4.028, 11.289], [8.302, 11.784, 9.968], [0.05, 4.573, 4.275], [3.116, 6.811, 13.811], [13.911, 9.233, 4.221], [6.756, 1.044, 10.12], [4.776, 11.334, 7.541], [1.288, 14.034, 13.254], [10.39, 0.824, 5.764]], "Se": [[11.689, 5.463, 10.349], [6.964, 2.042, 12.426], [13.279, 10.725, 6.017], [13.144, 4.334, 7.449], [11.518, 2.466, 1.644], [13.919, 2.143, 4.415], [8.506, 5.128, 2.259], [13.177, 9.764, 10.675], [4.222, 7.368, 7.871], [5.475, 13.337, 3.435], [5.554, 6.574, 4.409], [4.479, 6.748, 1.334], [8.83, 14.065, 9.992], [6.313, 10.571, 9.22], [6.851, 13.273, 14.305], [8.328, 5.788, 12.612], [2.2, 4.736, 5.872], [11.493, 7.414, 13.383], [8.56, 3.469, 9.294], [0.437, 7.488, 8.207], [1.181, 1.248, 7.813], [0.987, 7.514, 0.231], [4.814, 13.705, 7.267], [1.921, 4.566, 9.927], [10.935, 2.184, 12.16], [6.347, 9.335, 0.364], [3.337, 14.165, 0.142], [1.587, 4.004, 2.244], [1.366, 0.751, 11.215], [12.018, 7.776, 4.326], [13.626, 9.963, 1.982], [10.364, 13.432, 0.085], [4.76, 2.693, 7.653], [11.48, 7.595, 8.016], [8.221, 1.186, 2.32], [12.436, 13.224, 11.281], [10.268, 3.142, 5.155], [5.406, 5.026, 10.393], [5.235, 10.307, 5.436], [9.148, 6.317, 5.873], [3.251, 10.347, 1.726], [12.592, 5.643, 1.949], [10.234, 11.046, 8.673], [11.864, 0.782, 7.626], [3.216, 1.563, 4.42], [6.219, 2.843, 4.47]], "Te": [[7.998, 9.407, 3.375], [1.739, 12.22, 5.032], [2.322, 10.835, 8.27], [7.866, 7.392, 9.532], [13.846, 4.199, 13.022], [9.102, 10.486, 12.095], [8.098, 14.331, 6.622], [11.402, 13.515, 4.069], [3.643, 8.663, 12.044], [0.77, 13.532, 2.779], [3.253, 4.285, 13.261], [9.731, 10.857, 1.676], [4.75, 13.502, 10.828], [13.92, 0.826, 0.34], [1.901, 8.188, 4.517], [0.917, 11.431, 13.139], [9.127, 10.316, 6.046]]}}, "structure_relaxed_by_dft": {"cubic_cell_side_angstrom": 14.474, "positions_angstrom": {"Ge": [[1.113, 11.493, 1.373], [11.945, 0.32, 13.176], [3.838, 13.84, 5.066], [10.967, 9.177, 9.922], [13.711, 2.175, 6.804], [4.725, 12.803, 13.389], [11.734, 5.106, 14.299], [8.138, 8.096, 7.109], [6.991, 5.014, 8.289], [8.007, 6.746, 3.902], [3.886, 3.125, 9.907], [2.743, 2.493, 6.54], [2.348, 8.536, 7.062], [9.939, 7.143, 11.741], [12.388, 11.188, 12.72], [4.24, 4.408, 1.452], [10.664, 0.36, 2.083], [5.829, 8.151, 6.221], [0.949, 5.25, 7.899], [0.298, 5.301, 0.851], [9.884, 3.309, 14.251], [13.418, 7.065, 11.991], [8.546, 3.246, 3.692], [11.691, 9.048, 6.25], [7.847, 11.168, 14.215], [3.602, 1.462, 11.93], [7.016, 0.593, 4.365], [4.282, 10.408, 14.01], [7.472, 3.838, 11.351], [8.471, 11.886, 9.872], [0.033, 4.572, 4.247], [3.12, 6.916, 14.008], [14.04, 9.289, 4.212], [6.673, 0.9, 10.099], [4.878, 11.404, 7.499], [1.204, 14.139, 13.277], [10.458, 0.844, 5.837]], "Se": [[11.674, 5.829, 10.619], [6.871, 1.848, 12.409], [13.425, 10.699, 6.074], [13.228, 4.391, 7.561], [11.682, 2.387, 1.766], [13.977, 2.144, 4.49], [8.658, 5.145, 2.244], [13.163, 9.823, 10.755], [4.293, 7.371, 7.831], [5.514, 13.496, 3.395], [5.697, 6.526, 4.481], [4.53, 6.855, 1.422], [8.862, 14.162, 10.099], [6.45, 10.69, 9.18], [6.856, 13.326, 14.334], [8.43, 5.29, 12.922], [2.225, 4.755, 5.897], [11.572, 7.49, 13.782], [8.625, 3.406, 9.342], [0.503, 7.568, 8.178], [1.196, 1.318, 7.874], [1.015, 7.522, 0.51], [4.879, 13.78, 7.232], [1.967, 4.657, 9.942], [10.945, 2.237, 12.253], [6.348, 9.403, 0.206], [3.254, 14.251, 0.13], [1.62, 3.924, 2.273], [1.305, 0.768, 11.221], [12.144, 7.824, 4.28], [13.707, 10.116, 2.017], [10.464, 13.49, 0.146], [4.768, 2.667, 7.7], [11.599, 7.626, 8.108], [8.319, 1.215, 2.336], [12.408, 13.311, 11.41], [10.373, 3.152, 5.19], [5.51, 4.974, 10.431], [5.245, 10.323, 5.397], [9.295, 6.41, 5.866], [3.259, 10.472, 1.722], [12.731, 5.495, 2.05], [10.397, 11.318, 8.461], [11.935, 0.834, 7.699], [3.29, 1.594, 4.436], [6.348, 2.916, 4.524]], "Te": [[8.019, 9.398, 3.353], [1.725, 12.392, 5.004], [2.458, 10.844, 8.293], [7.879, 7.365, 9.554], [13.953, 4.318, 13.063], [9.061, 10.364, 11.983], [8.141, 14.471, 6.681], [11.378, 13.522, 4.162], [3.493, 8.738, 12.169], [0.672, 13.684, 2.766], [3.333, 4.418, 13.352], [9.729, 10.674, 1.576], [4.677, 13.555, 10.884], [13.978, 0.919, 0.316], [1.959, 8.249, 4.458], [0.805, 11.517, 13.226], [9.247, 10.373, 6.13]]}}, "run_times": ["melt and quench on a learned NEP in LAMMPS, and an anneal on PET-MAD-S 1.6, 6 runs (100 atoms): 672 to 730 s each on 4 vCPUs (Intel Xeon).", "r²SCAN+rVV10 relaxation in VASP, 6 runs (100 atoms): 344 to 1,231 s each on 16 vCPUs (AMD EPYC).", "r²SCAN response to a field in VASP, 4 runs (100 atoms): 1,457 to 3,873 s each on 16 vCPUs (AMD EPYC, Intel Xeon).", "r²SCAN+rVV10 force constants in VASP, 4 runs (100 atoms): 381 to 635 s each on 16 vCPUs (AMD EPYC, Intel Xeon).", "r²SCAN+rVV10 elastic constants in VASP, 6 runs (100 atoms): 683 to 1,355 s each on 16 vCPUs (AMD EPYC).", "HSE06 levels in VASP, 4 runs (100 atoms): 163 to 220 s each on 16 vCPUs (AMD EPYC, Intel Xeon).", "r²SCAN optical spectrum in VASP, 4 runs (100 atoms): 397 to 734 s each on 16 vCPUs (AMD EPYC, Intel Xeon)."]}